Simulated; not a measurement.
{"formula": "Sr4RuO6", "space_group": "R-3c", "property": "orbital make-up of the electronic states", "method": {"name": "r²SCAN, with Löwdin's projections of the states", "program": "our DFT code", "known_error": "In our tests on 61 crystals, our DFT code and VASP agreed within 0.05 eV on a centre and 1 point on a share nine times in ten, but another choice of orbitals often changes a share by 10 to 60% of itself, and typically moves a centre by 0.1 eV, or by 0.3 for an early metal's d and 0.7 for a metal's p."}, "notes": ["Our DFT code projects the states on free atoms' orbitals, made orthogonal by Löwdin's method, and our own script averages over energy, so counts and shares are approximate.", "A shell's centre is the mean energy of the middle 80% of its filled states, over all its element's atoms, and its marks are the means around their 10% and 90% points. Its count includes its share of the bonds, so a formally empty shell has one too.", "What a shell has below the lowest energy that is counted, as in the 2s bands of N, O and F, is left out, so its count can be short.", "Energies are from the valence-band top, and states are counted down to −12 eV. A shell may have gaps between its marks, so its centre is a mean and needn't be a level. Weight in a distant band can pull a mark far out, and the centre too.", "The shares of the highest filled and the lowest empty state are means over any states that are degenerate with them. Those within 0.3 eV can differ, since a flatter band nearby can outweigh that state.", "The rest of the states lies in shells that aren't named, such as most elements' outer s, or in no orbital, as between the atoms. Most metals' empty p shells aren't projected on, so their neighbours' counts and shares take in part of that weight.", "The empty d shell of Sr is projected on for the shares, and not for the counts.", "The d shell of Sr is wide enough to take in part of the neighbours' states, so its weight in the filled states can be too high.", "The remaining notes are on the crystal's structure and ground state.", "r²SCAN can choose the wrong magnetic order, or give one to a crystal that really has none."], "caution": "The crystal's structure or ground state is in some doubt; see the notes after the results.", "structure": {"cell": {"a": 9.791, "c": 11.759}, "sites": [["Sr", "6a", 0, 0, 0.25], ["Sr", "18e", 0.3639, 0, 0.25], ["Ru", "6b", 0, 0, 0], ["O", "36f", 0.0275, 0.1842, 0.4018]], "relaxed_in": "r²SCAN", "starting_structure": "a calculated one from the Alexandria database"}, "values": {"filled_shells": {"Ru 4d": {"electrons_per_atom": 5.9, "centre_eV": -3.87, "lower_mark_eV": -5.7, "upper_mark_eV": -0.5}, "O 2p": {"electrons_per_atom": 5.2, "centre_eV": -3.38, "lower_mark_eV": -5.3, "upper_mark_eV": -2.0}}, "shares_within_0.3_eV_of_the_valence_band_top_percent": {"Ru 4d": 58, "O 2p": 33, "Sr 4d": 7, "the rest": 3}, "shares_within_0.3_eV_of_the_conduction_band_bottom_percent": {"Ru 4d": 67, "O 2p": 25, "Sr 4d": 5, "the rest": 2}, "shares_of_the_highest_filled_state_percent": {"Ru 4d": 55, "O 2p": 40, "Sr 4d": 2, "the rest": 2}, "shares_of_the_lowest_empty_state_percent": {"Ru 4d": 68, "O 2p": 23, "Sr 4d": 7, "the rest": 2}}, "ground_state": {"method": "r²SCAN", "program": "our DFT code", "energy_above_hull_meV_per_atom": 0, "magnetic_order": "antiferromagnetic"}, "notes_on_the_results": {"notes": ["The remaining notes are on the crystal's structure and ground state.", "Without a U, the gap in r²SCAN of a compound with moments on an open d shell can be several times too narrow.", "The ground state leaves out spin–orbit coupling, which is strong on Ru, and can change or remove the moments, and with them the order and any gap."]}, "run_times": {"this_property": ["Our DFT code, r²SCAN single point with density of states, 2 runs (22 atoms, 5×5×5 k-mesh, 8×8×8 k-mesh for the density of states, spin-polarised): 33 to 45 s each on 16 vCPUs (AMD EPYC).", "Of these, the runs added for the analysis of the shells used 12 vCPU-minutes.", "Of these, the runs added for the analysis of the band edges used 8.8 vCPU-minutes."]}}